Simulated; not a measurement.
{"formula": "CeRu2Si2", "space_group": "I4/mmm", "property": "the elastic constants, and the bulk, shear and Young's moduli", "method": {"name": "small strains, starting from the crystal as relaxed in vdW-DF2", "program": "VASP 6.6.1", "run_in": "vdW-DF2", "as_run": ["VASP strained the relaxed crystal, in vdW-DF2."], "in_general": "The cell is strained slightly along each independent direction, its atoms are relaxed, and the elastic constants are read from the stresses, in the ground state's own method and magnetic order. The moduli are Hill's means for a dense polycrystal at 0 K. They say how a perfect crystal gives at first, and nothing of when it yields or breaks. Our DFT code, VASP or ABINIT gives the forces and stresses, and our own scripts fit the constants to them. Outside our DFT code they also relax the atoms, and they correct VASP's stress for its cutoff."}, "notes": ["VASP strained the relaxed crystal, in vdW-DF2."], "values": {"bulk_modulus_in_GPa": null, "shear_modulus_in_GPa": null, "Young's_modulus_in_GPa": null}, "structure": {"cell": {"a": 4.317, "c": 9.995}, "sites": [["Ce", "2a", 0, 0, 0], ["Ru", "4d", 0, 0.5, 0.25], ["Si", "4e", 0, 0, 0.3636]], "relaxed_in": "vdW-DF2", "starting_structure": "a measured one from the Crystallography Open Database"}, "notes_on_the_results": {"notes": ["Stiffness: no result. A strained cell's calculation didn't finish."]}, "run_times": {"this_calculation": ["The learned potential PET-OMat, finite-difference Hessian to precondition DFT's relaxation, 2 runs (5 atoms): 7 to 9 s each on 4 vCPUs (AMD EPYC).", "VASP, vdW-DF2 relaxation in a fixed cell for the elastic constants (5 atoms, 16×16×16 k-mesh, spin-polarised, 4 steps): 2.7 h on 16 vCPUs (AMD EPYC).", "VASP, vdW-DF2 relaxation in a fixed cell for the elastic constants, unfinished (5 atoms, 16×16×16 k-mesh, spin-polarised): 6.0 h on 16 vCPUs (AMD EPYC).", "Together these used 139 vCPU-hours."]}}